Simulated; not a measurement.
{"formula": "Y4ScIn", "space_group": "P2_1/m", "property": "Bader charges", "method": {"name": "r²SCAN, with Bader's analysis of the density", "program": "our DFT code", "known_error": "In our tests on over 100 crystals, our DFT code's and VASP's mean charges of an element differed by 0.01 e in the median, and by about 0.3 e at most, in perchlorates, where our DFT code's match a calculation with all the electrons."}, "notes": ["Sites are numbered by element in the order of the structure's list, and are given only where an element's atoms differ by 0.05 e or more.", "A Bader charge is not an oxidation state: in a salt it's usually smaller, and in an alloy it also counts how the atoms share the space.", "Our own script averages the atoms' charges, and gives any maximum of the density on a bond between two like atoms of a non-metal or metalloid to those atoms.", "Electrons between the atoms, as in an electride, count as an atom's unless the density has a maximum there.", "The remaining notes are on the crystal's structure and ground state.", "r²SCAN can give a metal moments that are too large, or that the real one lacks, and can choose the wrong order."], "caution": "The crystal's structure or ground state is in some doubt; see the notes after the results.", "values": {"mean_charges_e": {"Y": 0.66, "Sc": -0.35, "In": -2.27}, "charges_of_unlike_sites_e": {"Y1": 0.87, "Y2": 0.62, "Y3": 0.56}, "mean_basin_volumes_Å3": {"Y": 26.1, "Sc": 30.0, "In": 44.4}}, "structure": {"cell": {"a": 6.416, "b": 6.627, "c": 8.533, "beta": 99.55}, "sites": [["Y", "2e", 0.0806, 0.25, 0.3448], ["Y", "2e", 0.1596, 0.25, 0.9594], ["Y", "4f", 0.4133, 0.5023, 0.6816], ["Sc", "2e", 0.6652, 0.25, 0.9918], ["In", "2e", 0.8435, 0.25, 0.6395]], "relaxed_in": "r²SCAN", "starting_structure": "a calculated one from the Alexandria database"}, "ground_state": {"method": "r²SCAN", "program": "our DFT code", "energy_above_hull_meV_per_atom": 118, "magnetic_order": "ferromagnetic", "kind_of_order_is_decided_in_this_method": false}, "notes_on_the_results": {"notes": ["The remaining notes are on the crystal's structure and ground state.", "The magnetic order is undecided, since the lowest states are too close to rank with confidence."]}, "run_times": {"this_property": ["Our DFT code, r²SCAN single point with Bader charges (12 atoms, 280 k-points, spin-polarised): 72 s on 16 vCPUs (Intel Xeon)."]}}